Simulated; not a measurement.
{"property": "migration barrier of a dopant or an impurity", "host": "Y2O3", "host_structure": "bixbyite", "guest": "S", "defect": "interstitial S", "charge": 2, "unpaired_electrons": 0, "choice_of_charge": "A rough first look in r²SCAN tried the charges +2, 0 and −2. This one was taken as the lowest of those over part of the gap. It needn't be the stable one at a given Fermi level.", "definition": "The highest point of the lowest path that was found on which the guest can travel without end in at least one direction, counted from the defect's lowest form (a form is a relaxed local minimum), at a fixed charge and spin. As for diffusion in equilibrium, the path needn't pass through that form, though a guest that starts there has to get out of it first. The guest may take a host atom's site while that atom stays beside it (within 3.3 Å for the lowest form, unless the path has a lower one, and about 4.7 Å on the way, or 0.3 Å more in the larger cell). It leaves out the energy to form the defect, and any trapping at others.", "method": "Plane-wave PAW DFT in our DFT code, on the host's r²SCAN lattice, with the supercell fixed and all atoms free. Forms were relaxed from many starts and joined by climbing-image elastic bands, in r²SCAN at 420 eV, in 80 sites with one mean-value k-point. The search then went on from its low forms and hops in 320 sites with the Γ point. In all it took 147 relaxations and 115 bands in r²SCAN. r²SCAN's barrier is from single points on the deciding structures, at 520 eV with one mean-value k-point. HSE06's adds to each of those the change from r²SCAN to HSE06 in the 80-site cell, where both relaxed the forms and the bands. HSE06 had no search of its own. The barrier has no spin polarisation. Single points at 420 eV, with the searches' k-points, then tested the lowest form and the highest saddle against r²SCAN's triplet and, if that lay under 2.5 eV above, against a start with opposite spins. Warnings about magnetism can come from those. A charged cell has a uniform background, and no correction, which would nearly cancel in a barrier. There is no zero-point, thermal, spin–orbit or added dispersion term.", "known_errors": "Against measured barriers of interstitials, r²SCAN missed 13 in covalent semiconductors, mostly silicon, by 0.11 eV on average (at worst 0.75 too low); 5 of H, Li and He in TiO₂, SnO₂ and In₂O₃ by 0.42 eV on average (at worst 1.15 too low); and 10 loosely measured ones, most in nitrides, by 0.43 eV on average (at worst 1.15 too low). HSE06 did about as well. None was of a halogen or in HfO₂, ZrO₂ or Al₂O₃, and a measured barrier can include trapping or be along a harder direction. The search can miss a lower form or path. A second one, with other random starts and twice the effort, moved 3 of 97 barriers by over 0.1 eV. VASP, on the same structures, came within 0.02 eV of 18 r²SCAN barriers of closed-shell defects in hosts with a gap, on average, and 0.11 at worst.", "migration_barrier_eV": {"r2SCAN": 1.25, "HSE06": 1.28}, "r2SCAN_barrier_is_for_travel": "in all three dimensions", "directions": {"about": "These are r²SCAN's as relaxed, and those by extent count from form A. Directions and planes are in the conventional cell, and stand for their equivalents, which together may span more dimensions than one path does. All but the lowest had a lighter search, and so are upper bounds.", "r2SCAN_barriers_by_extent_of_travel_eV": {"in all three dimensions": 1.25}}, "path": {"about": "Structures and energies here are r²SCAN's as relaxed, before the final single points, and energies count from form A. A letter stands for all of a form's copies by symmetry, and a hop may be taken either way. Up to five of the lowest forms are listed, with those on the path. Other atoms than those named may lie well off their sites.", "forms": {"A": {"r2SCAN_energy_eV": 0.0, "is": "S between the sites. Nearest to the guest are 2 O at 1.61 to 1.64 Å."}, "B": {"r2SCAN_energy_eV": 0.02, "is": "S between the sites. Nearest to the guest are 2 O at 1.62 to 1.64 Å."}, "C": {"r2SCAN_energy_eV": 0.37, "is": "S between the sites, with a displaced Y atom 2.7 Å from it. Nearest to the guest are 2 O at 1.64 to 1.65 Å."}, "D": {"r2SCAN_energy_eV": 0.48, "is": "S between the sites. Nearest to the guest are 2 O at 1.61 to 1.65 Å."}, "E": {"r2SCAN_energy_eV": 0.67, "is": "S between the sites. Nearest to the guest are 2 O at 1.61 to 1.72 Å."}, "F": {"r2SCAN_energy_eV": 0.99, "is": "S between the sites. Nearest to the guest are 2 O at 1.64 to 1.66 Å."}}, "hops": [{"hop": 1, "between": ["A", "F"], "largest_moves": "S by 0.8 Å and O by 0.7 Å", "r2SCAN_energies_along_it_eV": [0.0, 0.13, 0.65, 1.06, 0.99]}, {"hop": 2, "between": ["F", "C"], "largest_moves": "S by 1.2 Å", "r2SCAN_energies_along_it_eV": [0.99, 1.25, 0.83, 0.75, 0.54, 0.38, 0.37], "is_the_highest": true}, {"hop": 3, "between": ["C", "C"], "largest_moves": "O by 0.8 Å, O by 0.6 Å and S by 0.4 Å", "r2SCAN_energies_along_it_eV": [0.37, 0.51, 0.81, 0.51, 0.37]}, {"hop": 4, "between": ["B", "A"], "largest_moves": "O by 1.5 Å and S by 0.5 Å", "r2SCAN_energies_along_it_eV": [0.02, 0.25, 0.03, 0.06, 0.0]}, {"hop": 5, "between": ["A", "B"], "largest_moves": "O by 0.8 Å, O by 0.8 Å and S by 0.4 Å", "r2SCAN_energies_along_it_eV": [0.0, 0.05, 0.06, 0.06, 0.02]}], "a_sequence_of_hops_that_repeats": [1, 2, 3, 2, 1, 4, 5], "at_the_highest_saddle": "Nearest to the guest are 2 O at 1.64 Å."}, "r2SCAN_as_relaxed_by_sites_in_the_supercell_eV": {"80": 1.36, "320": 1.25, "80, for the larger cell's form and saddle": 1.36}, "structures": {"about": "The cells are the host's r²SCAN ones. The atoms are those within 4.5 Å of the guest, in Å from it, as r²SCAN relaxed them. The saddle needn't lie beside the lowest form.", "space_group": "Ia-3 (206)", "conventional_cell_ang": [[10.609, 0.0, 0.0], [0.0, 10.609, 0.0], [0.0, 0.0, 10.609]], "supercell_ang": [[-10.609, 10.609, 10.609], [10.609, -10.609, 10.609], [10.609, 10.609, -10.609]], "lowest_form": ["S 0.00 0.00 0.00", "O 1.38 -0.12 -0.82", "O -0.92 -1.21 -0.61", "O -1.38 1.22 1.91", "Y 0.01 -0.38 -2.67", "Y 0.19 2.57 0.98", "O 1.59 1.10 2.14", "Y -2.84 -0.31 0.93", "O 1.39 -1.90 1.88", "Y 2.87 -0.41 0.92", "Y 0.03 -0.34 3.05", "O -1.57 -1.72 2.20", "Y -0.25 -3.09 0.87", "O -1.64 1.02 -3.13", "O -1.32 3.52 -0.26", "O 1.53 3.40 -0.66", "O -3.67 1.01 -0.68", "Y 2.72 1.96 -1.93", "O 1.30 1.16 -3.53", "O 1.66 -1.77 -3.18", "Y -2.64 2.63 -1.88", "O 4.01 1.13 -0.28", "O 3.78 -1.75 -0.69", "O -1.29 -1.90 -3.55", "Y -2.70 -2.70 -1.95", "O -3.95 -1.85 -0.28", "O 1.31 -4.16 -0.27", "O -1.55 -4.16 -0.70"], "highest_saddle": ["S 0.00 0.00 0.00", "O -0.21 -1.54 -0.51", "O -0.74 0.35 1.43", "O 2.31 0.12 -1.02", "Y 1.60 1.95 0.45", "Y -2.34 -1.21 0.86", "Y 1.08 -0.82 -2.63", "O -0.22 2.93 -0.41", "O -2.84 0.33 -0.81", "Y 0.95 -0.92 2.84", "O -0.73 -2.32 2.06", "O 2.49 0.54 2.01", "Y -1.64 2.00 -2.01", "O -0.64 0.47 -3.30", "O 2.21 -2.36 1.58", "Y 0.62 -3.61 0.65", "Y 3.64 -0.89 0.52", "O -3.42 0.22 2.05", "Y -1.84 1.45 3.28", "O -3.19 -2.55 -0.59", "O 2.69 3.09 -1.00", "Y -1.79 -3.24 -2.19", "O -0.29 -2.38 -3.61", "O -0.26 0.18 4.36", "Y -4.07 1.78 0.54", "O 2.26 0.61 -3.81"]}, "warnings_in_any_run_including_those_set_aside": {"cutoff_below_recommended": "The cutoff of 420 eV is below the recommended 500 eV.", "changed_orbitals": "An atom's p, d or f electrons moved to other orbitals or atoms between two SCF runs.", "barrier_in_doubt": "The path is highest at an end point, so it has no barrier, to the accuracy of force_tolerance.", "neb_end_point": "The first end point is at least 0.020 eV higher than another geometry on the same side of the energy maximum, so the barrier from this end point is underestimated.", "lost_moment": "An atom or the cell lost its initial magnetic moment."}, "run_times": ["a first look at one charge, with several r²SCAN relaxations side by side, in our DFT code (81 atoms): 311 s on 16 vCPUs (AMD EPYC).", "a stretch of the search, which is many r²SCAN relaxations and elastic bands, in our DFT code, 5 runs (81 to 321 atoms): 1,629 to 6,971 s each on 16 vCPUs (AMD EPYC).", "r²SCAN single point, in our DFT code, 2 runs (81 atoms): 20 to 27 s each on 16 vCPUs (AMD EPYC).", "r²SCAN single point, at the higher cutoff and on the finer mesh, in our DFT code, 5 runs (321 atoms): 147 to 168 s each on 16 vCPUs (AMD EPYC).", "relaxations in r²SCAN and then in HSE06, in our DFT code, 2 runs (81 atoms): 84 to 101 s each on 16 vCPUs (AMD EPYC).", "elastic bands in r²SCAN and then in HSE06, with their ends' relaxations, in our DFT code, 3 runs (81 atoms): 457 to 594 s each on 16 vCPUs (AMD EPYC).", "HSE06 single point, in our DFT code (81 atoms): 89 s on 16 vCPUs (AMD EPYC).", "r²SCAN single points that test a closed shell against spin-polarised states, in our DFT code (321 atoms): 595 s on 16 vCPUs (AMD EPYC).", "r²SCAN and HSE06 single points that test a closed shell against spin-polarised states, in our DFT code, 2 runs (81 atoms): 202 to 214 s each on 16 vCPUs (AMD EPYC)."]}